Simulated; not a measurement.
{"material": "amorphous SiO₂/largely crystalline HfO₂ with an oxide layer of 75% Tl and 25% Lu", "family": "dipole layers between amorphous silica and largely crystalline hafnia", "design": {"dopant": "Tl", "codopant": "Lu", "share": 25}, "added_cations_1e14_per_cm2": {"Lu": 1.81, "Tl": 5.44}, "method": "Learned potentials made this structure. NEP89 quenched the two films, and PET-MAD relaxed them, and then, with every mass set to 25 u, melted the middle of the stack at 5000 K, held it at 3200 K for 4.5 ps, cooled it to 1400 K in 9 ps and then to 100 K, and relaxed it. r²SCAN at 500 eV (PAW, Γ point, dipole correction) then relaxed it for up to 12 steps, towards 0.12 eV/Å. Atoms tagged 0 stayed where the potentials put them, and those tagged 2 moved as one body. The undoped stacks' and crystalline oxides' values were calculated beforehand in the DFT code, with the same PAW files. A threshold shift is the vacuum step of a blank, which is the same stack with a layer of HfO₂, less this stack's.", "check_against_measurements": "This method missed its check: for six elements, differences between mean shifts were 0.32 V off, where 0.25 was allowed and predicting no change gives 0.44. That supports a large change's direction, and not its size. The other quantities are unchecked. No measured shift was compared for Lu. No measured shift was compared for Tl.", "limits": "There is no silicon channel, gate metal or fixed charge, and the layer was put at the interface by hand. The potentials have no explicit long-range electrostatics. PET-MAD's energies favour large dipoles more than r²SCAN's do, so it probably exaggerates differences between layers. The slab's free faces can set its gap. The melt's height is fixed by an assumed volume for each oxide, which the added thickness mostly repeats.", "note": "This is one small glass. Its step scatters from glass to glass by 0.6 to 1.2 V, depending on the layer, so only the mean of many is a prediction. A state's shares are as the DFT code divides it among the atoms, and another division would give other shares.", "zero_of_the_shifts": "The blank only adds HfO₂ to HfO₂, which should shift nothing, yet its vacuum step lies 0.26 ± 0.05 V from that of the stack with no layer, for an unknown cause. So the zero of these shifts is unsure by about that much, and those from the blank were mostly more negative than the measured ones.", "threshold_shift_of_all_cells_V": {"mean": -0.872, "standard_error": 0.071, "cells": 125, "mean_from_the_stack_with_no_layer": -0.607}, "r2SCAN": {"vacuum_step_hafnia_less_silica_eV": -0.13, "slab_gap_eV": 3.511, "highest_filled_state_shares": {"O": 0.62, "Si": 0.0, "Hf": 0.05, "Tl": 0.33, "Lu": 0.0}, "lowest_empty_state_shares": {"O": 0.33, "Si": 0.03, "Hf": 0.01, "Tl": 0.64, "Lu": 0.0}, "threshold_shift_V": -1.66, "largest_force_left_eV_per_angstrom": 0.083, "dopants": {"Lu": {"effective_coordination_number": 5.04, "oxygen_bond_angstrom": 2.194, "share_of_its_oxygens_on_Si": 0.6, "share_of_its_oxygens_on_Hf": 0.6}, "Tl": {"effective_coordination_number": 3.75, "oxygen_bond_angstrom": 2.648, "share_of_its_oxygens_on_Si": 0.58, "share_of_its_oxygens_on_Hf": 0.53}}, "Si_O_Si_bridges": 42, "oxygens_on_one_Si": 12, "O_O_bonds": 0}, "structure_from_the_learned_potentials": {"cell_angstrom": [10.5, 10.5, 29.0], "elements": "O O Si O Si O Si O O O O Si O Si O O Si O O O O O O Si O O O O Si O O O Si Si Si O O Si O O Si O Si O O Si Si O O Si O Si Si O Si Si O O O O O O O O O O O Si O O Si Si Hf O O Hf O Hf Hf O O O O O O Hf O Hf O O O O O Hf Hf O Hf Hf O O Hf Hf O O Hf Hf Hf O O Hf O Hf O O O O O O Hf Hf O O O Hf O Hf O O O O O O O O O O O O Hf O O O Hf Hf O Tl Tl Tl Tl Lu Lu O O O Tl O O Tl", "tags": "11100011000100101010111111001111011110100100110001010000101110011011010122222211221222221121222212211121121121211122221212121121112111112112112111111111111111", "positions_angstrom": [[8.46, 4.149, 12.698], [7.5, 4.408, 16.476], [0.731, 7.824, 11.224], [10.055, 2.446, 8.925], [4.059, 4.326, 5.975], [10.076, 6.903, 7.767], [5.983, 3.931, 16.814], [1.193, 1.384, 10.722], [9.13, 8.247, 5.888], [6.52, 6.773, 7.73], [8.006, 0.011, 5.82], [5.604, 6.601, 10.914], [5.602, 4.932, 5.909], [1.937, 6.441, 5.667], [1.164, 7.416, 9.723], [5.473, 0.71, 6.558], [8.75, 4.028, 11.138], [7.048, 4.171, 7.962], [7.017, 6.846, 11.755], [9.766, 10.467, 7.673], [9.275, 0.449, 10.248], [5.558, 7.843, 9.855], [0.766, 9.428, 11.331], [0.62, 0.661, 14.273], [4.927, 2.965, 9.156], [9.718, 7.402, 11.7], [3.003, 5.303, 5.129], [2.064, 6.485, 7.292], [0.048, 0.37, 11.3], [3.025, 5.698, 13.992], [2.135, 3.336, 9.365], [4.846, 4.916, 16.355], [3.913, 1.186, 6.402], [8.422, 6.903, 10.888], [6.331, 3.847, 9.395], [4.326, 6.539, 11.852], [1.73, 7.057, 12.196], [9.46, 9.825, 6.183], [8.712, 5.44, 10.311], [7.665, 1.368, 8.015], [1.809, 9.397, 5.925], [8.16, 7.898, 9.638], [6.841, 5.403, 6.907], [6.835, 9.361, 7.934], [7.944, 9.433, 16.505], [0.739, 2.751, 9.978], [6.793, 7.977, 8.789], [0.389, 10.054, 5.399], [3.007, 0.001, 5.692], [4.591, 1.594, 15.384], [3.948, 2.685, 5.683], [3.442, 3.027, 8.427], [1.074, 7.456, 8.128], [0.328, 6.162, 5.362], [9.141, 1.09, 8.689], [9.542, 6.713, 6.24], [2.121, 0.142, 14.135], [3.537, 4.511, 7.456], [0.69, 2.162, 15.039], [7.505, 3.201, 10.361], [10.372, 3.635, 11.032], [3.166, 1.264, 7.847], [1.465, 8.93, 7.487], [4.906, 1.356, 13.846], [5.758, 5.186, 10.141], [2.218, 7.992, 5.163], [10.286, 0.828, 12.842], [1.801, 2.605, 16.224], [8.254, 5.712, 6.127], [5.776, 2.499, 16.064], [6.946, 0.243, 7.064], [3.17, 6.928, 12.973], [9.804, 8.773, 23.434], [2.8, 2.276, 21.865], [8.049, 4.68, 23.86], [8.053, 0.866, 22.345], [9.799, 2.278, 21.862], [4.551, 0.866, 22.348], [0.853, 5.102, 18.444], [8.068, 1.044, 20.216], [2.801, 7.524, 21.848], [1.052, 9.918, 23.866], [1.086, 8.858, 19.93], [8.055, 9.922, 23.866], [9.803, 4.996, 22.046], [6.303, 8.775, 23.438], [6.301, 10.25, 22.056], [1.054, 6.111, 22.328], [9.748, 6.391, 18.154], [10.241, 10.132, 15.162], [4.549, 9.921, 23.871], [8.026, 6.3, 20.187], [9.807, 7.524, 21.846], [2.803, 3.529, 23.446], [6.302, 3.532, 23.441], [8.05, 2.236, 23.817], [2.804, 7.706, 19.693], [9.801, 3.53, 23.444], [9.804, 10.25, 22.05], [4.706, 1.13, 20.062], [6.631, 7.815, 16.447], [6.483, 2.273, 19.776], [4.554, 2.234, 23.822], [3.552, 8.34, 13.608], [8.09, 4.99, 18.471], [1.052, 0.865, 22.344], [9.864, 2.49, 19.7], [0.989, 6.352, 20.192], [1.052, 7.475, 23.804], [6.211, 7.582, 19.751], [1.053, 4.674, 23.862], [0.999, 10.475, 18.563], [10.034, 9.038, 17.992], [6.107, 3.807, 18.448], [6.302, 4.997, 22.04], [8.055, 7.482, 23.799], [6.298, 2.277, 21.861], [2.804, 4.994, 22.048], [9.849, 7.718, 19.751], [8.053, 6.115, 22.326], [1.794, 1.513, 17.405], [4.554, 4.678, 23.862], [6.135, 8.989, 18.126], [2.802, 8.772, 23.436], [2.484, 6.42, 18.137], [8.082, 10.24, 18.387], [1.048, 2.231, 23.818], [4.567, 6.398, 20.185], [6.752, 6.576, 17.985], [0.889, 1.049, 20.187], [6.304, 7.527, 21.847], [2.791, 9.476, 18.059], [6.484, 1.003, 18.191], [8.088, 8.816, 19.797], [0.949, 3.731, 19.845], [1.286, 7.798, 15.806], [4.556, 7.481, 23.799], [4.375, 0.283, 16.342], [4.657, 10.338, 18.474], [2.802, 10.249, 22.052], [9.721, 3.841, 18.04], [4.497, 8.885, 19.912], [4.553, 6.113, 22.327], [9.855, 8.396, 16.056], [8.347, 7.18, 15.447], [6.38, 4.767, 13.75], [3.23, 3.178, 12.883], [10.142, 5.225, 14.224], [8.381, 1.954, 15.566], [2.989, 9.179, 15.508], [3.178, 6.036, 16.117], [9.668, 1.046, 18.189], [3.246, 2.562, 15.459], [8.102, 3.582, 19.962], [3.342, 3.506, 19.787], [4.665, 7.749, 16.011], [1.668, 4.183, 16.685], [3.944, 10.342, 12.122]]}, "structure_after_r2SCAN": {"cell_angstrom": [10.5, 10.5, 29.0], "elements": "O O Si O Si O Si O O O O Si O Si O O Si O O O O O O Si O O O O Si O O O Si Si Si O O Si O O Si O Si O O Si Si O O Si O Si Si O Si Si O O O O O O O O O O O Si O O Si Si Hf O O Hf O Hf Hf O O O O O O Hf O Hf O O O O O Hf Hf O Hf Hf O O Hf Hf O O Hf Hf Hf O O Hf O Hf O O O O O O Hf Hf O O O Hf O Hf O O O O O O O O O O O O Hf O O O Hf Hf O Tl Tl Tl Tl Lu Lu O O O Tl O O Tl", "tags": "11100011000100101010111111001111011110100100110001010000101110011011010122222211221222221121222212211121121121211122221212121121112111112112112111111111111111", "positions_angstrom": [[8.306, 3.987, 12.698], [7.575, 4.306, 16.364], [0.728, 7.82, 11.215], [10.055, 2.446, 8.925], [4.059, 4.326, 5.975], [10.076, 6.903, 7.767], [6.039, 3.858, 16.639], [1.185, 1.368, 10.687], [9.13, 8.247, 5.888], [6.52, 6.773, 7.73], [8.006, 0.011, 5.82], [5.618, 6.597, 10.92], [5.602, 4.932, 5.909], [1.937, 6.441, 5.667], [1.167, 7.409, 9.713], [5.473, 0.71, 6.558], [8.713, 3.977, 11.168], [7.048, 4.171, 7.962], [7.018, 6.85, 11.756], [9.766, 10.467, 7.673], [9.258, 0.444, 10.233], [5.558, 7.835, 9.848], [0.754, 9.424, 11.298], [0.606, 0.607, 14.222], [4.923, 2.965, 9.141], [9.723, 7.398, 11.678], [3.003, 5.303, 5.129], [2.064, 6.485, 7.292], [0.04, 0.36, 11.272], [3.005, 5.704, 13.952], [2.123, 3.34, 9.358], [4.95, 4.867, 16.112], [3.913, 1.186, 6.402], [8.416, 6.882, 10.9], [6.326, 3.843, 9.387], [4.316, 6.506, 11.816], [1.756, 7.081, 12.167], [9.46, 9.825, 6.183], [8.7, 5.398, 10.363], [7.665, 1.368, 8.015], [1.809, 9.397, 5.925], [8.166, 7.853, 9.62], [6.841, 5.403, 6.907], [6.835, 9.361, 7.934], [7.887, 9.383, 16.419], [0.728, 2.75, 9.983], [6.793, 7.977, 8.789], [0.389, 10.054, 5.399], [3.007, 0.001, 5.692], [4.582, 1.492, 15.291], [3.948, 2.685, 5.683], [3.435, 3.026, 8.431], [1.074, 7.456, 8.128], [0.328, 6.162, 5.362], [9.141, 1.09, 8.689], [9.542, 6.713, 6.24], [2.095, 0.074, 14.068], [3.537, 4.511, 7.456], [0.683, 2.092, 15.004], [7.484, 3.156, 10.332], [10.344, 3.602, 11.053], [3.166, 1.264, 7.847], [1.465, 8.93, 7.487], [4.966, 1.188, 13.78], [5.775, 5.18, 10.132], [2.218, 7.992, 5.163], [10.267, 0.826, 12.804], [1.813, 2.488, 16.183], [8.254, 5.712, 6.127], [5.791, 2.421, 15.904], [6.946, 0.243, 7.064], [3.188, 6.942, 12.938], [9.756, 8.618, 23.346], [2.752, 2.12, 21.777], [8.001, 4.524, 23.772], [8.004, 0.71, 22.257], [9.75, 2.122, 21.774], [4.503, 0.71, 22.26], [0.831, 4.973, 18.383], [8.003, 0.917, 20.122], [2.752, 7.368, 21.76], [1.004, 9.762, 23.778], [1.043, 8.718, 19.836], [8.007, 9.766, 23.778], [9.754, 4.841, 21.958], [6.254, 8.619, 23.35], [6.252, 10.095, 21.968], [1.006, 5.956, 22.24], [9.72, 6.26, 18.076], [10.205, 10.086, 15.094], [4.5, 9.766, 23.783], [7.979, 6.154, 20.1], [9.759, 7.368, 21.758], [2.754, 3.374, 23.358], [6.253, 3.377, 23.353], [8.002, 2.08, 23.729], [2.771, 7.578, 19.619], [9.752, 3.375, 23.356], [9.755, 10.095, 21.962], [4.663, 0.986, 19.977], [6.578, 7.742, 16.371], [6.426, 2.169, 19.671], [4.505, 2.078, 23.734], [3.597, 8.338, 13.575], [8.068, 4.866, 18.398], [1.004, 0.709, 22.256], [9.832, 2.357, 19.622], [0.943, 6.206, 20.108], [1.004, 7.32, 23.716], [6.167, 7.44, 19.666], [1.004, 4.518, 23.774], [0.953, 10.334, 18.485], [9.958, 8.926, 17.927], [6.099, 3.694, 18.278], [6.254, 4.842, 21.952], [8.007, 7.326, 23.711], [6.249, 2.121, 21.773], [2.756, 4.839, 21.96], [9.807, 7.58, 19.671], [8.004, 5.959, 22.238], [1.784, 1.388, 17.345], [4.505, 4.523, 23.774], [6.117, 8.884, 18.072], [2.754, 8.617, 23.348], [2.46, 6.297, 18.068], [8.028, 10.117, 18.353], [1.0, 2.075, 23.73], [4.529, 6.253, 20.091], [6.742, 6.477, 17.885], [0.838, 0.901, 20.1], [6.256, 7.372, 21.759], [2.751, 9.356, 17.967], [6.438, 0.904, 18.098], [8.05, 8.674, 19.738], [0.952, 3.572, 19.755], [1.23, 7.777, 15.751], [4.507, 7.325, 23.711], [4.354, 0.212, 16.279], [4.617, 10.217, 18.399], [2.754, 10.093, 21.964], [9.706, 3.718, 17.98], [4.456, 8.749, 19.826], [4.504, 5.958, 22.239], [9.811, 8.335, 15.979], [8.305, 7.122, 15.39], [5.934, 3.684, 13.147], [2.508, 3.466, 12.981], [9.533, 4.986, 14.669], [8.328, 1.605, 15.521], [2.946, 9.115, 15.481], [3.213, 5.927, 16.087], [9.623, 0.928, 18.101], [3.241, 2.458, 15.373], [8.053, 3.444, 19.868], [3.321, 3.358, 19.749], [4.59, 7.686, 16.012], [1.703, 4.06, 16.642], [3.878, 10.384, 12.052]]}, "run_times": ["melt and quench of 2 cells with the learned potential PET-MAD, 64 runs (158 atoms): 1,978 to 5,809 s each on 4 vCPUs (AMD EPYC, Intel Xeon).", "r²SCAN relaxation, 126 runs (158 atoms): 113 to 1,008 s each on 16 vCPUs (AMD EPYC, Intel Xeon).", "HSE06 single point, 3 runs (158 atoms): 393 to 486 s each on 16 vCPUs (AMD EPYC)."]}